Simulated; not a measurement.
{"formula": "Ca5Cu2Rh2O12", "space_group": "P1", "property": "magnetic ordering temperature, exchange couplings and magnons", "method": {"name": "r²SCAN linear response, with a classical Monte Carlo", "program": "The DFT code and UppASD 6.0.2"}, "notes": ["These values belong to the calculated collinear order, which may well not be the real one, and another order would have others.", "The spins are turned slightly, with all the electrons free to relax, and the energy is mapped on E = −Σ J e·e over pairs of unit vectors, so a positive J favours parallel spins.", "The response leaves out the U with which the crystal was relaxed.", "The model leaves out anisotropy, which can hold a collinear order against a small gain.", "The Curie–Weiss temperature is much rougher than an ordering temperature, and can have the wrong sign where couplings compete.", "A coupling's neighbours are the number of such pairs that an atom of its first site has, on average.", "An element's sites are numbered as they come in the structure.", "The remaining notes are on the crystal's structure and ground state.", "r²SCAN+U can choose the wrong magnetic order, or give one to a crystal that really has none.", "Where Cu is beyond divalent, the gap and the moments can be false: r²SCAN with a U gave both to LaCuO₃, whose films are paramagnetic metals (Wang et al., arXiv:2504.07369, 2025)."], "caution": "Some of these results are doubtful; see the notes after them.", "structure": {"cell": {"a": 6.462, "b": 6.407, "c": 6.4, "alpha": 92.33, "beta": 91.01, "gamma": 91.82}, "sites": [["Ca", "1a", 0, 0, 0], ["Ca", "1a", 0.1144, 0.8702, 0.4982], ["Ca", "1a", 0.4845, 0.2106, 0.784], ["Ca", "1a", 0.616, 0.7055, 0.6441], ["Ca", "1a", 0.8544, 0.489, 0.1319], ["Cu", "1a", 0.4757, 0.7643, 0.2119], ["Cu", "1a", 1.0017, 0.4121, 0.5636], ["Rh", "1a", 0.2346, 0.6011, 0.8873], ["Rh", "1a", 0.727, 0.0977, 0.3839], ["O", "1a", 0.0187, 0.1893, 0.3494], ["O", "1a", 0.1552, 0.3265, 0.9445], ["O", "1a", 0.1771, 0.7189, 0.174], ["O", "1a", 0.2892, 0.5079, 0.6005], ["O", "1a", 0.301, 0.8897, 0.8184], ["O", "1a", 0.4487, 0.9796, 0.4344], ["O", "1a", 0.528, 0.5685, 0.9742], ["O", "1a", 0.6816, 0.1612, 0.1011], ["O", "1a", 0.709, 0.3885, 0.4935], ["O", "1a", 0.7704, 0.7996, 0.2939], ["O", "1a", 0.8014, 0.029, 0.67], ["O", "1a", 0.9489, 0.6418, 0.7835]], "relaxed_in": "r²SCAN+U (U = 3 eV on Cu)", "starting_structure": "a calculated one from the Materials Project"}, "values": {"curie_temperature_K": null, "mean_field_temperature_K": null, "curie_weiss_temperature_K": -89, "model_keeps_the_order": false, "magnon_bandwidth_meV": null, "mean_spins_with_what_they_induce_μB": {"Cu1": 0.92, "Cu2": 0.9, "Rh1": 1.76, "Rh2": 1.79}, "chief_couplings": [{"pair": "Cu1–Rh1", "distance_Å": 2.73, "neighbours": 1, "spins": "parallel", "J_meV": 0.9}, {"pair": "Cu2–Rh1", "distance_Å": 2.76, "neighbours": 1, "spins": "opposed", "J_meV": -18.5}, {"pair": "Cu1–Rh2", "distance_Å": 2.82, "neighbours": 1, "spins": "opposed", "J_meV": -16.8}, {"pair": "Cu2–Rh2", "distance_Å": 2.84, "neighbours": 1, "spins": "parallel", "J_meV": -3.7}, {"pair": "Rh1–Rh2", "distance_Å": 5.34, "neighbours": 1, "spins": "opposed", "J_meV": -2.1}, {"pair": "Rh1–Rh2", "distance_Å": 5.45, "neighbours": 1, "spins": "opposed", "J_meV": -4.0}, {"pair": "Rh1–Rh2", "distance_Å": 5.58, "neighbours": 1, "spins": "opposed", "J_meV": -2.2}, {"pair": "Rh1–Rh2", "distance_Å": 5.58, "neighbours": 2, "spins": "opposed", "J_meV": -0.3}, {"pair": "Rh1–Rh2", "distance_Å": 5.64, "neighbours": 1, "spins": "opposed", "J_meV": -2.2}, {"pair": "Rh1–Rh2", "distance_Å": 5.64, "neighbours": 1, "spins": "opposed", "J_meV": -1.4}]}, "ground_state": {"method": "r²SCAN+U", "program": "dft", "energy_above_hull_meV_per_atom": 82, "magnetic_order": "ferrimagnetic"}, "notes_on_the_results": {"notes": ["In this calculation it is an insulator, with a gap of 0.36 eV. That is judged on a k-mesh, between whose points so narrow a gap may close. The moments on O1 (0.12 μB), O2 (0.35 μB), O3 (0.13 μB), O5 (0.16 μB), O7 (0.13 μB), O8 (0.32 μB), O9 (0.15 μB) and O11 (0.16 μB) count as induced, and not as spins. Induced moments are by Hirshfeld's partitioning.", "All of one atom's couplings add up to: Cu1 +12.8, Cu2 +11.8, Rh1 +35.9, Rh2 +29.6 meV. In such a sum each counts as positive where it favours this order. The model fades them out between 7 and 14 Å, and each sum is of the faded ones, though the chief couplings are given whole. In the model, parallel spins lie 23 meV per spin above this order, with the structure held.", "Cooled in UppASD, the model ends in a spiral or canted state, 0.22 meV per spin below this order. That gain is 1.9% of the cooled state's energy. In that state the Cu2–Rh2 pairs at 2.84 Å that are parallel in this order have a mean cosine of +0.04, and the Rh1–Rh2 pairs at 5.45 Å that are opposed in this order have a mean cosine of −0.35.", "In a classical Monte Carlo (UppASD) the cooled state orders at 31 K, against 98 K in mean field. Since that state isn't the collinear order that was calculated, neither of its temperatures is given as a value. Couplings from small turns may not hold so far from the calculated order, so they suggest only that turning some spins would lower it.", "The response is on a k-mesh of 108 points, with a smearing of 0.05 eV.", "With the same couplings, quantum spins that all had one S would have mean-field and Curie–Weiss temperatures (S + 1)/S times as large as these classical ones. But the model's moments differ in size, and if the real spins do too, no such factor holds.", "On Cu, r²SCAN's magnons are probably too high, as Sr₂CuO₂Cl₂'s are by nearly half.", "The remaining notes are on the crystal's structure and ground state.", "Its opposed Cu and Rh moments are equal, as in an antiferromagnet, and it counts as ferrimagnetic only because no symmetry relates their sites.", "The crystal has moments on Rh, which has no U, and in our tests on such compounds the gap in r²SCAN+U was typically a third of HSE06's.", "The ground state leaves out spin–orbit coupling, which is strong on Rh, and can change or remove the moments, and with them the order and any gap."]}, "run_times": {"this_property": ["r²SCAN single point (21 atoms, 54 k-points, spin-polarised, light settings): 37 s on 16 vCPUs (AMD EPYC).", "r²SCAN single point with exchange couplings (21 atoms, 108 k-points, spin-polarised): 10 min on 16 vCPUs (Intel Xeon).", "UppASD, classical Heisenberg Monte Carlo temperature scan with the model's ground state (4 spins and 320 couplings per cell, supercells of some thousands of spins): 4.1 min on 2 vCPUs (AMD EPYC).", "Together these used 3.0 vCPU-hours."]}}